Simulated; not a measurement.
{"formula": "Cr3Se2S2", "space_group": "C2/m", "property": "Bader charges", "method": {"name": "r²SCAN, with Bader's analysis of the density", "program": "our DFT code", "known_error": "In our tests on over 100 crystals, our DFT code's and VASP's mean charges of an element differed by 0.01 e in the median, and by about 0.3 e at most, in perchlorates, where our DFT code's match a calculation with all the electrons."}, "notes": ["A Bader charge is not an oxidation state: in a salt it's usually smaller, and in an alloy it also counts how the atoms share the space.", "Our own script averages the atoms' charges, and gives any maximum of the density on a bond between two like atoms of a non-metal or metalloid to those atoms.", "Electrons between the atoms, as in an electride, count as an atom's unless the density has a maximum there.", "The remaining notes are on the crystal's structure and ground state.", "Without a U, r²SCAN can turn an insulating sulfide or selenide with moments into a metal, as r²SCAN did GaV₄S₈ in our tests, though most such metals had no gap in HSE06 either.", "r²SCAN can give a metal moments that are too large, or that the real one lacks, and can choose the wrong order.", "r²SCAN's large moments on Cr made several metals' volumes over 5% too large in our tests."], "values": {"mean_charges_e": {"Cr": 1.27, "Se": -0.82, "S": -1.09}, "mean_basin_volumes_Å3": {"Cr": 10.6, "Se": 26.0, "S": 22.7}}, "structure": {"cell": {"a": 12.873, "b": 3.54, "c": 6.263, "beta": 115.18}, "sites": [["Cr", "2a", 0, 0, 0], ["Cr", "4i", 0.2613, 0, 0.2671], ["Se", "4i", 0.1223, 0, 0.4565], ["S", "4i", 0.364, 0, 0.0121]], "relaxed_in": "r²SCAN", "starting_structure": "a calculated one from the Open Quantum Materials Database"}, "ground_state": {"method": "r²SCAN", "program": "our DFT code", "energy_above_hull_meV_per_atom": 16, "magnetic_order": "ferromagnetic"}, "notes_on_the_results": {"notes": ["The remaining notes are on the crystal's structure and ground state.", "Another structure of this formula, one from Alexandria in space group C2/m too but with its atoms arranged differently, lies 16 meV per atom below the crystal."]}, "run_times": {"this_property": ["Our DFT code, r²SCAN single point with Bader charges (7 atoms, 768 k-points, spin-polarised): 48 s on 16 vCPUs (AMD EPYC)."]}}